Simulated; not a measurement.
{"material": "amorphous SiO₂/largely crystalline HfO₂ with an oxide layer of 50% Dy and 50% Li", "family": "dipole layers between amorphous silica and largely crystalline hafnia", "design": {"dopant": "Li", "codopant": "Dy", "share": 50}, "added_cations_1e14_per_cm2": {"Dy": 3.63, "Li": 3.63}, "method": "Learned potentials made this structure. NEP89 quenched the two films, and PET-MAD relaxed them, and then, with every mass set to 25 u, melted the middle of the stack at 5000 K, held it at 3200 K for 4.5 ps, cooled it to 1400 K in 9 ps and then to 100 K, and relaxed it. r²SCAN in our DFT code at 500 eV (PAW, Γ point, dipole correction) then relaxed it for up to 12 steps, towards 0.12 eV/Å. Atoms tagged 0 stayed where the potentials put them, and those tagged 2 moved as one body. The undoped stacks' and crystalline oxides' values were calculated beforehand in our DFT code, with the same PAW files. A threshold shift is the vacuum step of a blank, which is the same stack with a layer of HfO₂, less this stack's. The learned potential is poor for open 4f shells, so it melted Y in place of Dy, and only the DFT relaxation tells the two apart. There Dy is trivalent, with its 4f electrons held in the core, so their levels are left out of the gap.", "check_against_measurements": "This method missed its check: for six elements, differences between mean shifts were 0.32 V off, where 0.25 was allowed and predicting no change gives 0.44. That supports a large change's direction, and not its size. The other quantities are unchecked. Measured with Dy alone, in other stacks: about −0.25 V from a 1 nm cap, of which an unknown share reached the interface (Van Elshocht et al., Journal of Vacuum Science and Technology B 27, 209, 2009). No measured shift was compared for Li.", "limits": "There is no silicon channel, gate metal or fixed charge, and the layer was put at the interface by hand. The potentials have no explicit long-range electrostatics. PET-MAD's energies favour large dipoles more than r²SCAN's do, so it probably exaggerates differences between layers. The slab's free faces can set its gap. The melt's height is fixed by an assumed volume for each oxide, which the added thickness mostly repeats.", "note": "This is one small glass. Its step scatters from glass to glass by 0.6 to 1.2 V, depending on the layer, so only the mean of many is a prediction. A state's shares are as our DFT code divides it among the atoms, and another division would give other shares.", "caution": "Some of these results are doubtful; see the notes after them.", "zero_of_the_shifts": "The blank only adds HfO₂ to HfO₂, which should shift nothing, yet its vacuum step lies 0.26 ± 0.05 V from that of the stack with no layer, for an unknown cause. So the zero of these shifts is unsure by about that much, and those from the blank were mostly more negative than the measured ones.", "threshold_shift_of_all_cells_V": {"mean": -0.614, "standard_error": 0.071, "cells": 128, "mean_from_the_stack_with_no_layer": -0.349}, "r2SCAN": {"vacuum_step_hafnia_less_silica_eV": -1.229, "slab_gap_eV": 3.934, "highest_filled_state_shares": {"Si": 0.0, "O": 0.92, "Hf": 0.05, "Li": 0.01, "Dy": 0.01}, "lowest_empty_state_shares": {"Si": 0.0, "O": 0.39, "Hf": 0.61, "Li": 0.0, "Dy": 0.0}, "threshold_shift_V": -1.173, "largest_force_left_eV_per_angstrom": 0.103, "dopants": {"Dy": {"effective_coordination_number": 5.09, "oxygen_bond_angstrom": 2.268, "share_of_its_oxygens_on_Si": 0.61, "share_of_its_oxygens_on_Hf": 0.5}, "Li": {"effective_coordination_number": 2.57, "oxygen_bond_angstrom": 1.951, "share_of_its_oxygens_on_Si": 0.62, "share_of_its_oxygens_on_Hf": 0.46}}, "Si_O_Si_bridges": 40, "oxygens_on_one_Si": 16, "O_O_bonds": 0}, "structure_from_the_learned_potentials": {"cell_angstrom": [10.5, 10.5, 28.0], "elements": "Si O O O O O Si Si Si O O Si O O O O Si O Si O O Si Si O O O Si O O Si O O Si Si O Si O Si O O Si Si Si O O O O O Si O O O O O O O O O Si O O O Si O Si O Si O O O Si O Hf Hf Hf O O O O O O O O O O O O Hf Hf Hf O O Hf Hf Hf O Hf Hf O Hf Hf O O O O O Hf O O O Hf Hf O Hf O O O Hf O Hf O O O O O O O O Hf O O O O O O Hf Hf Hf O Hf O O O O Li Li Dy O Li O Dy O O O O O Dy Li Dy O", "tags": "1110001011101001010110000001010001111000110010010101001010110110100101012222112221122111111211222121212111221111211122122111122222122121222111221111111111111111", "positions_angstrom": [[2.734, 9.703, 16.56], [9.437, 5.203, 9.589], [7.277, 0.427, 10.192], [1.648, 9.165, 5.463], [3.771, 7.743, 5.085], [7.476, 1.032, 5.726], [2.041, 3.033, 11.464], [8.667, 5.42, 8.139], [6.441, 5.998, 13.994], [1.513, 1.481, 11.78], [5.696, 3.452, 11.053], [5.131, 8.196, 5.872], [2.8, 8.432, 15.442], [7.151, 5.95, 8.019], [3.136, 3.356, 7.028], [9.443, 5.526, 15.298], [9.757, 3.975, 6.116], [0.975, 6.663, 10.54], [4.71, 3.02, 7.0], [3.13, 2.968, 10.241], [1.626, 4.65, 8.931], [0.182, 9.459, 6.079], [2.316, 7.725, 5.781], [6.136, 0.165, 7.748], [9.752, 8.157, 5.741], [8.655, 4.036, 7.305], [6.038, 0.501, 6.188], [1.339, 9.316, 10.821], [9.465, 2.635, 5.311], [0.543, 5.163, 10.034], [4.958, 1.707, 6.062], [1.26, 6.576, 5.362], [10.224, 6.617, 5.926], [2.126, 7.844, 10.851], [6.935, 4.853, 12.922], [4.713, 2.559, 10.12], [3.337, 0.341, 13.84], [5.891, 5.716, 7.03], [1.317, 1.88, 8.33], [0.708, 3.971, 6.834], [6.928, 9.815, 8.908], [6.437, 3.342, 12.534], [0.189, 0.71, 8.488], [9.818, 6.382, 7.498], [0.321, 7.737, 14.443], [0.458, 9.828, 7.654], [9.933, 0.17, 5.363], [8.14, 8.957, 8.446], [9.016, 1.282, 6.079], [0.705, 3.961, 11.13], [6.062, 6.858, 5.856], [10.258, 0.602, 10.031], [9.345, 1.273, 7.7], [4.539, 5.926, 7.922], [3.291, 7.647, 9.706], [2.402, 7.455, 7.391], [6.166, 5.243, 15.431], [9.585, 5.311, 5.188], [0.57, 0.151, 11.408], [2.812, 7.795, 12.275], [4.741, 8.423, 7.442], [4.768, 1.034, 10.684], [1.556, 7.325, 15.389], [5.104, 2.772, 8.544], [5.895, 10.396, 10.993], [5.697, 9.625, 5.365], [1.774, 3.389, 7.899], [1.319, 10.42, 16.192], [5.662, 4.224, 6.43], [5.32, 2.952, 13.669], [3.788, 7.325, 8.198], [5.757, 9.157, 9.916], [4.468, 4.308, 22.475], [7.968, 9.56, 22.494], [6.218, 1.643, 21.379], [7.968, 0.528, 21.101], [2.865, 9.208, 18.095], [9.554, 9.624, 18.381], [6.22, 8.266, 22.863], [4.469, 3.055, 20.89], [7.972, 8.31, 20.908], [7.969, 1.243, 17.517], [0.464, 3.566, 14.452], [6.216, 5.455, 22.908], [6.215, 0.209, 22.915], [0.168, 4.543, 17.81], [7.602, 2.225, 12.476], [4.466, 7.98, 18.693], [6.507, 5.698, 17.386], [7.797, 2.854, 18.77], [7.953, 7.195, 17.105], [4.468, 0.527, 21.093], [9.776, 3.685, 16.001], [1.08, 2.9, 18.717], [4.468, 9.562, 22.49], [0.968, 0.529, 21.094], [0.968, 4.309, 22.481], [6.05, 0.614, 17.329], [4.47, 8.307, 20.907], [9.01, 7.456, 15.31], [7.966, 4.308, 22.479], [6.003, 4.302, 18.759], [2.718, 0.212, 22.911], [4.771, 6.726, 17.254], [7.499, 7.233, 14.071], [2.757, 6.935, 19.317], [2.72, 6.898, 21.388], [9.714, 3.016, 22.854], [9.695, 2.168, 19.31], [0.946, 7.267, 16.918], [4.295, 3.178, 18.748], [1.014, 6.182, 18.544], [9.721, 8.268, 22.864], [8.088, 8.32, 18.785], [8.909, 9.552, 15.524], [9.297, 1.7, 15.186], [7.969, 5.783, 21.095], [9.717, 1.646, 21.383], [6.205, 9.351, 18.311], [9.72, 6.899, 21.389], [2.72, 5.456, 22.908], [2.741, 1.798, 19.229], [9.766, 6.97, 19.277], [8.045, 4.082, 17.242], [6.395, 0.666, 15.316], [2.719, 3.016, 22.846], [0.963, 3.056, 20.897], [9.719, 0.211, 22.915], [2.718, 1.645, 21.377], [7.968, 3.056, 20.894], [6.364, 7.01, 19.272], [9.718, 5.456, 22.909], [0.97, 5.781, 21.094], [6.103, 1.728, 19.243], [0.968, 8.306, 20.907], [9.763, 0.375, 16.776], [0.968, 9.563, 22.49], [6.219, 6.898, 21.387], [6.217, 3.014, 22.848], [4.518, 1.509, 14.889], [2.614, 4.325, 18.585], [4.969, 6.577, 13.626], [4.469, 5.781, 21.09], [2.718, 8.268, 22.861], [9.718, 8.218, 8.557], [8.48, 1.659, 10.842], [1.35, 1.669, 14.362], [2.713, 3.629, 12.751], [0.471, 5.339, 14.006], [10.053, 0.087, 12.631], [3.707, 4.642, 14.349], [0.457, 2.141, 16.985], [3.028, 2.735, 15.291], [4.176, 10.422, 16.339], [4.93, 2.306, 17.035], [5.967, 9.964, 12.536], [4.201, 8.738, 13.511], [0.999, 9.392, 19.283], [8.078, 0.48, 13.847], [2.134, 5.924, 14.922]]}, "structure_after_r2SCAN": {"cell_angstrom": [10.5, 10.5, 28.0], "elements": "Si O O O O O Si Si Si O O Si O O O O Si O Si O O Si Si O O O Si O O Si O O Si Si O Si O Si O O Si Si Si O O O O O Si O O O O O O O O O Si O O O Si O Si O Si O O O Si O Hf Hf Hf O O O O O O O O O O O O Hf Hf Hf O O Hf Hf Hf O Hf Hf O Hf Hf O O O O O Hf O O O Hf Hf O Hf O O O Hf O Hf O O O O O O O O Hf O O O O O O Hf Hf Hf O Hf O O O O Li Li Dy O Li O Dy O O O O O Dy Li Dy O", "tags": "1110001011101001010110000001010001111000110010010101001010110110100101012222112221122111111211222121212111221111211122122111122222122121222111221111111111111111", "positions_angstrom": [[2.839, 9.091, 16.435], [9.445, 5.162, 9.582], [7.269, 0.274, 10.155], [1.648, 9.165, 5.463], [3.771, 7.743, 5.085], [7.476, 1.032, 5.726], [2.098, 2.981, 11.471], [8.667, 5.42, 8.139], [6.545, 5.602, 13.851], [1.614, 1.411, 11.776], [5.792, 3.104, 11.009], [5.131, 8.196, 5.872], [2.898, 7.832, 15.325], [7.151, 5.95, 8.019], [3.136, 3.356, 7.028], [9.555, 4.996, 15.055], [9.757, 3.975, 6.116], [0.961, 6.621, 10.52], [4.71, 3.02, 7.0], [3.149, 2.845, 10.215], [1.64, 4.627, 8.945], [0.182, 9.459, 6.079], [2.316, 7.725, 5.781], [6.136, 0.165, 7.748], [9.752, 8.157, 5.741], [8.655, 4.036, 7.305], [6.038, 0.501, 6.188], [1.456, 9.26, 10.748], [9.465, 2.635, 5.311], [0.546, 5.11, 10.048], [4.958, 1.707, 6.062], [1.26, 6.576, 5.362], [10.224, 6.617, 5.926], [2.146, 7.748, 10.842], [7.04, 4.473, 12.781], [4.706, 2.369, 10.07], [3.332, -0.113, 13.709], [5.891, 5.716, 7.03], [1.317, 1.88, 8.33], [0.708, 3.971, 6.834], [6.956, 9.732, 8.826], [6.529, 2.958, 12.469], [0.189, 0.71, 8.488], [9.818, 6.382, 7.498], [0.433, 7.257, 14.294], [0.458, 9.828, 7.654], [9.933, 0.17, 5.363], [8.191, 8.944, 8.304], [9.016, 1.282, 6.079], [0.734, 3.894, 11.135], [6.062, 6.858, 5.856], [10.306, 0.552, 10.048], [9.345, 1.273, 7.7], [4.539, 5.926, 7.922], [3.315, 7.587, 9.71], [2.402, 7.455, 7.391], [6.338, 4.768, 15.252], [9.585, 5.311, 5.188], [0.709, 0.074, 11.373], [2.823, 7.613, 12.259], [4.741, 8.423, 7.442], [4.716, 0.8, 10.53], [1.614, 6.779, 15.267], [5.104, 2.772, 8.544], [5.866, 10.191, 10.89], [5.697, 9.625, 5.365], [1.774, 3.389, 7.899], [1.4, 9.773, 16.156], [5.662, 4.224, 6.43], [5.4, 2.535, 13.576], [3.788, 7.325, 8.198], [5.82, 8.97, 9.79], [4.573, 3.589, 22.256], [8.073, 8.842, 22.274], [6.323, 0.925, 21.16], [8.073, -0.19, 20.882], [3.062, 8.584, 17.951], [9.642, 8.994, 18.233], [6.324, 7.547, 22.644], [4.574, 2.336, 20.672], [8.077, 7.591, 20.689], [8.0, 0.571, 17.354], [0.531, 2.95, 14.218], [6.321, 4.736, 22.689], [6.32, -0.509, 22.696], [0.297, 3.917, 17.599], [7.701, 1.852, 12.446], [4.584, 7.271, 18.495], [6.663, 5.056, 17.233], [7.877, 2.186, 18.556], [8.08, 6.58, 16.912], [4.573, -0.191, 20.874], [9.891, 3.166, 15.784], [1.198, 2.247, 18.481], [4.572, 8.843, 22.271], [1.072, -0.19, 20.875], [1.073, 3.591, 22.262], [6.088, -0.048, 17.132], [4.575, 7.589, 20.688], [9.129, 6.928, 15.138], [8.071, 3.589, 22.26], [6.131, 3.614, 18.575], [2.823, -0.507, 22.692], [4.85, 5.972, 17.086], [7.604, 6.832, 13.907], [2.857, 6.262, 19.103], [2.824, 6.179, 21.169], [9.819, 2.297, 22.635], [9.813, 1.456, 19.04], [0.976, 6.753, 16.795], [4.396, 2.53, 18.563], [1.101, 5.557, 18.344], [9.826, 7.55, 22.645], [8.192, 7.684, 18.589], [9.029, 9.04, 15.369], [9.297, 1.2, 15.129], [8.073, 5.065, 20.876], [9.822, 0.928, 21.164], [6.281, 8.662, 18.08], [9.824, 6.18, 21.17], [2.825, 4.738, 22.689], [2.842, 1.13, 19.004], [9.842, 6.294, 19.074], [8.169, 3.46, 17.068], [6.456, 0.112, 15.138], [2.824, 2.298, 22.627], [1.068, 2.337, 20.678], [9.824, -0.507, 22.696], [2.823, 0.926, 21.158], [8.072, 2.337, 20.674], [6.487, 6.314, 19.055], [9.823, 4.738, 22.69], [1.074, 5.062, 20.876], [6.17, 1.044, 19.033], [1.073, 7.588, 20.688], [9.824, -0.185, 16.672], [1.073, 8.844, 22.27], [6.324, 6.18, 21.168], [6.322, 2.295, 22.629], [4.581, 1.035, 14.712], [2.731, 3.664, 18.39], [5.061, 6.181, 13.558], [4.574, 5.062, 20.871], [2.823, 7.55, 22.642], [9.764, 8.215, 8.557], [8.5, 1.492, 10.762], [1.376, 1.033, 14.353], [2.843, 3.717, 12.635], [0.68, 4.695, 13.73], [10.292, -0.132, 12.66], [3.874, 4.246, 14.393], [0.629, 1.547, 16.706], [3.111, 2.26, 15.102], [4.251, 9.82, 16.094], [4.996, 1.679, 16.833], [5.934, 9.713, 12.419], [4.323, 8.347, 13.476], [1.102, 8.712, 19.054], [8.162, 0.04, 13.737], [2.142, 5.334, 14.906]]}, "notes_on_the_results": {"known_limit": "Where our DFT code holds a lanthanide's 4f shell in the core, it uses pslibrary's PAW files with an added f projector. That projector was set by agreement with VASP, so a repeat in VASP isn't wholly independent. "}, "run_times": ["melt and quench of 2 cells with the learned potential PET-MAD, 64 runs (160 atoms): 2,082 to 7,195 s each on 4 vCPUs (AMD EPYC, Intel Xeon).", "r²SCAN relaxation in our DFT code, 128 runs (160 atoms): 103 to 866 s each on 16 vCPUs (AMD EPYC, Intel Xeon).", "HSE06 single point in our DFT code, 4 runs (160 atoms): 633 to 886 s each on 16 vCPUs (AMD EPYC, Intel Xeon)."]}